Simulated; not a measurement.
{"formula": "Ca3MoN4", "space_group": "Pmn2_1", "property": "Raman spectrum", "method": {"name": "harmonic modes at Γ, from force constants, Born charges and Raman tensors by perturbation theory in r²SCAN, with Placzek's formula for a powder's areas at 532 nm and 300 K, off resonance", "program": "The DFT code, with our own scripts for the modes, their symmetries and their areas", "known_error": "In our tests on 40 insulators, half of 110 measured Raman lines were met within 1.4%, and nine in ten within 7%; the line of largest area was the one that is measured strongest in 8 of 10 crystals (whose spectra we took from memory), and no efficiency was set against a measured one."}, "notes": ["Strongest means of largest area. Widths aren't calculated, and a narrow line may stand taller.", "Only a few kinds of bond are examined in naming a mode's motion, so it may also stretch others.", "Stability away from Γ wasn't calculated.", "The remaining notes are on the crystal's structure and ground state.", "The gap in r²SCAN is typically 20 to 30% too narrow, by our tests."], "caution": "Some of these results are doubtful; see the notes after them.", "values": {"lines_allowed_by_symmetry": 45, "strongest_line_cm-1": 850, "strongest_line_percent_of_area": 18, "strongest_line_efficiency_1e-9_per_cm_per_sr": 220, "total_efficiency_1e-9_per_cm_per_sr": 1200, "lines": [{"frequency_cm-1": 93, "symmetry": "A2", "area_percent_of_strongest": 12, "kinetic_energy_and_motion": "Ca 51%, Mo 25%, N 24%"}, {"frequency_cm-1": 141, "symmetry": "A1", "area_percent_of_strongest": 9, "kinetic_energy_and_motion": "Mo 44%, Ca 37%, N 18%; shifts MoN₄ groups"}, {"frequency_cm-1": 153, "symmetry": "A2", "area_percent_of_strongest": "<1", "kinetic_energy_and_motion": "Ca 73%, N 16%"}, {"frequency_cm-1": 155, "symmetry": "B2", "area_percent_of_strongest": "<1", "kinetic_energy_and_motion": "Mo 66%, N 26%; shifts MoN₄ groups"}, {"frequency_cm-1": 158, "symmetry": "B1", "area_percent_of_strongest": "<1", "kinetic_energy_and_motion": "Ca 81%, N 18%"}, {"frequency_cm-1": 171, "symmetry": "B2", "area_percent_of_strongest": "<1", "kinetic_energy_and_motion": "Ca 95%"}, {"frequency_cm-1": 177, "symmetry": "A1", "area_percent_of_strongest": "<1", "kinetic_energy_and_motion": "Ca 61%, N 22%, Mo 16%"}, {"frequency_cm-1": 188, "symmetry": "A2", "area_percent_of_strongest": 5, "kinetic_energy_and_motion": "Ca 82%"}, {"frequency_cm-1": 205, "symmetry": "A1", "area_percent_of_strongest": 29, "kinetic_energy_and_motion": "Ca 60%, Mo 28%"}, {"frequency_cm-1": 206, "symmetry": "A2", "area_percent_of_strongest": 2, "kinetic_energy_and_motion": "Ca 69%, Mo 16%, N 16%"}, {"frequency_cm-1": 220, "symmetry": "B1", "area_percent_of_strongest": 3, "kinetic_energy_and_motion": "Ca 89%"}, {"frequency_cm-1": 224, "symmetry": "B1", "area_percent_of_strongest": 2, "kinetic_energy_and_motion": "Ca 96%"}, {"frequency_cm-1": 231, "symmetry": "A1", "area_percent_of_strongest": 1, "kinetic_energy_and_motion": "Ca 95%"}, {"frequency_cm-1": 236, "symmetry": "B2", "area_percent_of_strongest": "<1", "kinetic_energy_and_motion": "Ca 71%, N 29%"}, {"frequency_cm-1": 245, "symmetry": "B2", "area_percent_of_strongest": "<1", "kinetic_energy_and_motion": "Ca 90%"}, {"frequency_cm-1": 251, "symmetry": "B1", "area_percent_of_strongest": 3, "kinetic_energy_and_motion": "Ca 48%, N 31%, Mo 21%"}, {"frequency_cm-1": 263, "symmetry": "A2", "area_percent_of_strongest": 25, "kinetic_energy_and_motion": "Ca 83%"}, {"frequency_cm-1": 269, "symmetry": "B2", "area_percent_of_strongest": 2, "kinetic_energy_and_motion": "Ca 51%, Mo 28%, N 20%"}, {"frequency_cm-1": 283, "symmetry": "A1", "area_percent_of_strongest": 24, "kinetic_energy_and_motion": "Ca 78%"}, {"frequency_cm-1": 301, "symmetry": "A1", "area_percent_of_strongest": 18, "kinetic_energy_and_motion": "Ca 90%"}, {"frequency_cm-1": 305, "symmetry": "B2", "area_percent_of_strongest": 5, "kinetic_energy_and_motion": "Ca 83%"}, {"frequency_cm-1": 314, "symmetry": "A2", "area_percent_of_strongest": 1, "kinetic_energy_and_motion": "N 78%; turns MoN₄ groups"}, {"frequency_cm-1": 326, "symmetry": "B2", "area_percent_of_strongest": 7, "kinetic_energy_and_motion": "N 53%, Ca 38%"}, {"frequency_cm-1": 337, "symmetry": "A1", "area_percent_of_strongest": "<1", "kinetic_energy_and_motion": "N 79%, Ca 16%"}, {"frequency_cm-1": 347, "symmetry": "B1", "area_percent_of_strongest": 7, "kinetic_energy_and_motion": "N 68%, Ca 21%"}, {"frequency_cm-1": 350, "symmetry": "A2", "area_percent_of_strongest": 15, "kinetic_energy_and_motion": "N 81%, Ca 19%; turns MoN₄ groups"}, {"frequency_cm-1": 363, "symmetry": "B1", "area_percent_of_strongest": 15, "kinetic_energy_and_motion": "N 93%; turns MoN₄ groups"}, {"frequency_cm-1": 391, "symmetry": "A1", "area_percent_of_strongest": 31, "kinetic_energy_and_motion": "N 74%, Mo 21%; bends MoN₄ groups"}, {"frequency_cm-1": 420, "symmetry": "A1", "area_percent_of_strongest": 33, "kinetic_energy_and_motion": "N 90%; bends MoN₄ groups"}, {"frequency_cm-1": 424, "symmetry": "B2", "area_percent_of_strongest": 3, "kinetic_energy_and_motion": "N 78%, Mo 18%; bends MoN₄ groups"}, {"frequency_cm-1": 432, "symmetry": "B1", "area_percent_of_strongest": 14, "kinetic_energy_and_motion": "N 90%; bends MoN₄ groups"}, {"frequency_cm-1": 441, "symmetry": "A2", "area_percent_of_strongest": 74, "kinetic_energy_and_motion": "N 92%; bends MoN₄ groups"}, {"frequency_cm-1": 444, "symmetry": "B2", "area_percent_of_strongest": 4, "kinetic_energy_and_motion": "N 88%; bends MoN₄ groups"}, {"frequency_cm-1": 514, "symmetry": "B2", "area_percent_of_strongest": 20, "kinetic_energy_and_motion": "N 92%; bends MoN₄ groups"}, {"frequency_cm-1": 524, "symmetry": "A1", "area_percent_of_strongest": 15, "kinetic_energy_and_motion": "N 92%; bends MoN₄ groups"}, {"frequency_cm-1": 542, "symmetry": "B1", "area_percent_of_strongest": 39, "kinetic_energy_and_motion": "N 92%; bends MoN₄ groups"}, {"frequency_cm-1": 543, "symmetry": "A2", "area_percent_of_strongest": 8, "kinetic_energy_and_motion": "N 93%; bends MoN₄ groups"}, {"frequency_cm-1": 639, "symmetry": "B1", "area_percent_of_strongest": "<1", "kinetic_energy_and_motion": "N 81%, Mo 19%; stretches Mo–N antisymmetrically"}, {"frequency_cm-1": 651, "symmetry": "A1", "area_percent_of_strongest": 3, "kinetic_energy_and_motion": "N 81%, Mo 19%; stretches Mo–N antisymmetrically"}, {"frequency_cm-1": 699, "symmetry": "A1", "area_percent_of_strongest": 22, "kinetic_energy_and_motion": "N 87%; stretches Mo–N antisymmetrically"}, {"frequency_cm-1": 705, "symmetry": "B2", "area_percent_of_strongest": 4, "kinetic_energy_and_motion": "N 84%, Mo 16%; stretches Mo–N antisymmetrically"}, {"frequency_cm-1": 709, "symmetry": "A2", "area_percent_of_strongest": "<1", "kinetic_energy_and_motion": "N 82%, Mo 17%; stretches Mo–N antisymmetrically"}, {"frequency_cm-1": 726, "symmetry": "B2", "area_percent_of_strongest": "<1", "kinetic_energy_and_motion": "N 88%; stretches Mo–N antisymmetrically"}, {"frequency_cm-1": 850, "symmetry": "A1", "area_percent_of_strongest": 100, "kinetic_energy_and_motion": "N 99%; stretches Mo–N symmetrically"}, {"frequency_cm-1": 852, "symmetry": "B2", "area_percent_of_strongest": 11, "kinetic_energy_and_motion": "N 98%; stretches Mo–N symmetrically"}], "optical_modes_by_where_symmetry_allows_them": {"Raman": "10A2", "Raman and infrared": "13A1 + 9B1 + 13B2"}, "mean_electronic_permittivity": 4.97}, "structure": {"cell": {"a": 7.644, "b": 6.61, "c": 5.173}, "sites": [["Ca", "2a", 0, 0.1512, 0], ["Ca", "4b", 0.2436, 0.3276, 0.5], ["Mo", "2a", 0, 0.8241, 0.4552], ["N", "2a", 0, 0.1041, 0.5291], ["N", "2a", 0, 0.8205, 0.1031], ["N", "4b", 0.2113, 0.6876, 0.5335]], "relaxed_in": "r²SCAN", "starting_structure": "a calculated one from the Open Quantum Materials Database"}, "ground_state": {"method": "r²SCAN", "program": "dft", "energy_above_hull_meV_per_atom": 0, "magnetic_order": "none"}, "notes_on_the_results": {"notes": ["The line at 441 cm⁻¹ is 74% as strong as the strongest, so the calculation's error could make them change places.", "In the vibration at 850 cm⁻¹, with the largest move of an atom taken as 0.1 Å, the first-order changes of length include +0.07 to +0.11 Å for Mo–N (1.82 to 1.89 Å long, and changing most at 1.82) and −0.04 to −0.03 Å for Ca–N (2.25 to 2.46 Å long, and changing most at 2.38).", "For the three strongest lines, the sites with at least 15% of the kinetic energy are: N2 (39%), N3 (39%) and N1 (21%) in the A1 line at 850 cm⁻¹; N1 (60%) and N3 (30%) in the A2 line at 441 cm⁻¹; N2 (87%) in the B1 line at 542 cm⁻¹. An element's sites are numbered in the structure's order.", "With a least direct gap of only 3.00 eV in r²SCAN, the Raman strengths are rough, and in our test a gap of 1.2 eV gave ZnO the wrong strongest line. They grow fast as a gap narrows, so any error in the gap shows in them, and a laser of 2.33 eV that is near the real gap, or above it, gives other strengths, by resonance.", "Polar modes are given at their transverse frequencies, with only the Raman area that is scattered within about 15 cm⁻¹ of those. Their longitudinal and oblique waves scatter at other frequencies, up to 861 cm⁻¹, and are left out of the lines, the total and the shares."]}, "run_times": {"this_property": ["r²SCAN DFPT Γ-point phonons, permittivity and Born charges with their ground state (16 atoms, 60 k-points, further k-points of its own for the field's response): 42 s on 16 vCPUs (AMD EPYC).", "r²SCAN DFPT Raman tensors and χ⁽²⁾ with their ground state (16 atoms, 60 k-points, further k-points of its own for the field's response): 95 s on 16 vCPUs (Intel Xeon).", "Together these used 37 vCPU-minutes."]}}